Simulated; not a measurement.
{"formula": "In2AsP", "space_group": "R3m", "property": "point defect", "of": {"defect": "O on P's site"}, "method": {"name": "HSE06 supercell at one k-point, with the atoms held where r²SCAN+rVV10 left them after a search in PBEsol, and corrected for its size", "program": "VASP 6.6.1, with our DFT code for the band gap and the permittivities, and pydefect 0.10.1 for the correction", "known_error": "Twenty donors' levels were 0.13 eV from measured ones on average, but the eight deeper than 0.1 eV were 0.3 off and the worst 1.2."}, "notes": ["Only the nearest neighbours are listed, so longer bonds may be left out.", "A shallow level's depth isn't the hybrid's own, since the model takes its mass and permittivity from the study in r²SCAN."], "caution": "Some of these results are doubtful; see the notes after them.", "values": {"host_band_gap_eV": 0.83, "stable_charges": [1, 0], "transition_levels": [{"charges": "+1/0", "above_valence_band_eV": 0.83, "below_conduction_band_eV": 0.0, "kind": "shallow donor"}]}, "structure": {"cell": {"a": 4.23, "c": 20.728}, "sites": [["In", "3a", 0, 0, 0], ["In", "3a", 0, 0, 0.4955], ["As", "3a", 0, 0, 0.6224], ["P", "3a", 0, 0, 0.1231]], "relaxed_in": "r²SCAN+rVV10", "starting_structure": "a calculated one from the Alexandria database"}, "ground_state": {"method": "r²SCAN+rVV10", "program": "our DFT code", "energy_above_hull_meV_per_atom": 6, "magnetic_order": "none"}, "notes_on_the_results": {"notes": ["Charges from +1 to −3 were calculated, in a supercell of 48 atoms whose images lie 11.2 Å apart. There, at one mean-value k-point, away from Γ, VASP relaxed 17 defect structures with PBEsol, and then, with r²SCAN+rVV10, the best at each charge that the defect held. A relaxation stops, often at its first step in the second functional, once it is predicted to gain under 4 meV more in the first or 8 meV in the second, and that gain is counted. One that runs out of steps may have up to 50 meV left. The size correction (after Kumagai and Oba) uses a static permittivity of 13.9 to 14.0 by axis. Across a direct gap of only 0.54 eV that permittivity may be too large, and so the correction too small.", "VASP then ran HSE06 on three of the defect's structures and on the perfect cell, with the atoms held. Those are the states that were stable in r²SCAN or might become so, and the hybrid hasn't tested any other charge. The valence-band top is the perfect cell's highest level, moved by r²SCAN's step from its k-point to the true top, and the gap of 0.8 eV is HSE06's by our DFT code.", "As the Fermi level rises through the gap, the defect's charge goes from +1 to 0. (+1/0) is shallow: no deeper state of its electron was found, and a hydrogen-like model with a calculated band mass of 0.069 free-electron masses binds it by under 0.01 eV. No negative state was found to be stable in the gap (though the crossing (+1/−1) lies only 0.18 eV inside the conduction band).", "Counting from the valence-band top, the study from r²SCAN+rVV10's energies, in the same gap, has (+1/0) at 0.79 eV.", "At a charge of +1, it has 4 In at 2.30 to 2.37 Å, where P had 4 In at 2.57 Å.", "Another form of this crystal is 4 meV per atom lower, so this one may be unstable to a distortion that this supercell can't hold.", "The remaining notes are on the crystal's structure and ground state.", "At its size, the gap in r²SCAN+rVV10 is typically 20 to 40% too narrow, by our tests, and can be under half the real one."]}, "run_times": {"this_property": ["Our DFT code, r²SCAN single point, 2 runs (4 atoms): 6 s (108 k-points) and 7 s (392 k-points) on 4 vCPUs (AMD EPYC).", "Our DFT code, r²SCAN single point with band energies, 5 runs (4 atoms): from 6 s (242 k-points, bands at 19 k-points) to 13 s (242 k-points, bands at 150 k-points) on 4 vCPUs (AMD EPYC), summing to 38 s.", "Our DFT code, HSE06 single point with band energies (4 atoms, 196 k-points, bands at 2 k-points): 26 s on 16 vCPUs (AMD EPYC).", "Our DFT code, r²SCAN DFPT Γ-point phonons, permittivity and Born charges with their ground state (4 atoms, 392 k-points, further k-points of its own for the field's response): 47 s on 16 vCPUs (AMD EPYC).", "pydefect, finite-size charge corrections, 21 runs: 2 to 4 s each on 4 vCPUs (AMD EPYC), summing to 53 s.", "Its runs, timed or not, include those on the perfect crystal, and the semilocal search for the defect's structures."]}}